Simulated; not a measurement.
{"formula": "MgFeRh14", "space_group": "P4/mmm", "property": "relaxed structure and formation energy", "method": {"name": "r²SCAN", "program": "dft", "known_error": "On magnetic metals in our tests, it missed measured formation enthalpies by 0.08 eV per atom and volumes by 2% on average. Its competing phases and elements may have used any of our builds. Put on one zero, their energies agreed within 0.13 meV per atom in nine of ten, but about one magnetic run in fifty ended in another state."}, "notes": ["A learned potential took the relaxation's first steps, and DFT finished it. No distortion of lower symmetry was looked for, except any that an order of spins or orbitals brings, so the crystal may be unstable against one.", "The hull is built from a list of measured and predicted phases of these elements, in the same method. Most of those were relaxed by a learned potential and then loosely by DFT, which in a few left the potential's cell as it was.", "In our tests the cohesive energies of 22 transition metals missed by 0.4 eV per atom on average, and a compound carries its elements' errors in proportion.", "The states at the Fermi level are averaged over about 0.1 eV.", "A label such as Rh1 counts that element's sites, in the structure's order.", "The formation energy is relative to hcp Mg, ferromagnetic bcc Fe and fcc Rh.", "Our list of phases has no other structure of this formula, so none was compared.", "r²SCAN puts the magnetic metals Cr, Fe and Co too low in energy beside many of their compounds, so one that has been made can seem unstable, most of all where that element is among its competing phases. In our tests, the formation energies of CoSb, Co₂P, Zr₂Co, HfCo₂, FeGe, FeSi and Cr₃Si lay about 0.1 to 0.2 eV per atom above measured ones, but those of Pt's alloys with Cr or Fe (CrPt₃, FePt, FePt₃ and Fe₃Pt) lay about as far below.", "r²SCAN can give a metal moments that are too large, or that the real one lacks, and can choose the wrong order."], "structure": {"cell": {"a": 5.37, "c": 7.642}, "sites": [["Mg", "1a", 0, 0, 0], ["Fe", "1c", 0.5, 0.5, 0], ["Rh", "1b", 0, 0, 0.5], ["Rh", "1d", 0.5, 0.5, 0.5], ["Rh", "2e", 0, 0.5, 0.5], ["Rh", "2f", 0, 0.5, 0], ["Rh", "8r", 0.2524, 0.2524, 0.2529]], "relaxed_in": "r²SCAN", "before_relaxation": {"source": "a calculated one from the Alexandria database", "space_group": "P4/mmm", "cell": {"a": 5.428, "c": 7.706}, "sites": [["Mg", "1a", 0, 0, 0], ["Fe", "1c", 0.5, 0.5, 0], ["Rh", "1b", 0, 0, 0.5], ["Rh", "1d", 0.5, 0.5, 0.5], ["Rh", "2e", 0, 0.5, 0.5], ["Rh", "2f", 0, 0.5, 0], ["Rh", "8r", 0.2524, 0.2524, 0.2515]]}}, "values": {"formation_energy_eV_per_atom": -0.078, "energy_above_hull_meV_per_atom": 30, "cohesive_energy_eV_per_atom": 5.24, "band_gap_eV": 0.0, "states_at_fermi_level_per_eV_per_atom": 1.05, "unenhanced_sommerfeld_coefficient_mJ_per_K2_per_mol_of_atoms": 2.47, "density_g_per_cm3": 11.46, "volume_Å3_per_atom": 13.77, "magnetic_order": "antiferromagnetic", "kind_of_order_is_decided_in_this_method": true, "net_moment_μB_per_formula_unit": 0.0, "dimensions_of_bonding": 3, "is_polar": false, "nearest_neighbours_Å": {"Rh–Rh": 2.66, "Fe–Rh": 2.69, "Mg–Rh": 2.69}, "neighbours": {"Mg": "12 Rh (4 at 2.69 and 8 at 2.72 Å) [cuboctahedron]", "Fe": "12 Rh (4 at 2.69 and 8 at 2.70 Å) [cuboctahedron]", "Rh1, Rh2 and Rh3": "12 Rh at 2.66 to 2.69 Å [cuboctahedron]", "Rh4": "2 Mg at 2.69 Å, 2 Fe at 2.69 Å and 8 Rh at 2.71 Å [cuboctahedron]", "Rh5": "10 Rh at 2.66 to 2.71 Å, 1 Fe at 2.70 Å and 1 Mg at 2.72 Å [cuboctahedron]"}, "shortest_distances_of_other_pairs_Å": {"Mg–Fe": 3.8}, "lowest_mixture_of_other_formulas": [{"formula": "Rh", "share_of_atoms": 0.562}, {"formula": "MgRh7", "space_group": "Fm-3m", "share_of_atoms": 0.25, "formation_energy_eV_per_atom": -0.15, "structure_is_from": "Alexandria"}, {"formula": "MgFe2Rh3", "space_group": "P4/mmm", "share_of_atoms": 0.188, "formation_energy_eV_per_atom": -0.373, "structure_is_from": "Alexandria"}], "energy_above_that_mixture_meV_per_atom": 30}, "run_times": {"relaxation_and_ground_state": ["The learned potential PET-OMat, first guess at the structure, which DFT may not use (16 atoms): 8 s on 4 vCPUs (AMD EPYC).", "r²SCAN single point (16 atoms, 36 k-points, spin-polarised): 50 s on 4 vCPUs (Intel Xeon).", "r²SCAN relaxation, 3 runs (spin-polarised): from 20 s (16 atoms, 245 k-points, 5 steps) to 26 s (16 atoms, 972 k-points, 4 steps) on 16 vCPUs, summing to 66 s.", "r²SCAN single point, 3 runs (16 atoms, light settings): from 21 s (192 k-points) to 44 s (200 k-points, spin-polarised) on 4 vCPUs (Intel Xeon), summing to 87 s.", "r²SCAN single point, 9 runs (spin-polarised): from 10 s (32 atoms, 96 k-points, light settings) to 94 s (32 atoms, 360 k-points) on 16 vCPUs, summing to 6.5 min.", "r²SCAN single point with band energies (32 atoms, 360 k-points, bands at 58 k-points, spin-polarised): 3.8 min on 16 vCPUs (Intel Xeon).", "Together these used 3.2 vCPU-hours."]}}